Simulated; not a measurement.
{"formula": "Ba2C2At", "space_group": "C2/c", "property": "band gap", "method": {"name": "HSE06, without phonons or spin–orbit coupling", "program": "dft", "known_error": "In our tests HSE06 closed several narrow gaps, of up to 0.3 eV, and an optical one of 0.75 eV. A zero can also be false where the real crystal has a lower symmetry."}, "notes": ["The calculation keeps the crystal's symmetry, so it could miss a gap that needs orbitals or charges to order, or atoms to pair.", "The remaining notes are on the crystal's structure and ground state.", "Nearly all the compounds of At from which the hull is built are copies of like elements' compounds, so a missing competing phase is likelier than usual.", "Spin–orbit coupling, left out unless a result names it, is strong in At. In our r²SCAN tests it raised four astatides' formation energies by 0.2 eV per At atom, lowered KAtF₄'s by as much, and narrowed the astatides' gaps by up to 0.9 eV."], "structure": {"cell": {"a": 16.919, "b": 4.71, "c": 7.884, "beta": 100.9}, "sites": [["Ba", "8f", 0.1526, 0.1904, 0.1448], ["C", "8f", 0.231, 0.3524, 0.5271], ["At", "4e", 0, 0.7006, 0.25]], "relaxed_in": "r²SCAN+rVV10", "starting_structure": "a guess, made by putting other elements into another crystal's structure, with its cell estimated from like compounds, by learned potentials and a fit to DFT's volumes"}, "values": {"band_gap_eV": 0.0, "band_gap_with_spin_orbit_eV": null}, "ground_state": {"method": "r²SCAN+rVV10", "program": "dft", "energy_above_hull_meV_per_atom": 0, "band_gap_eV": 0.0, "band_gap_with_spin_orbit_eV": 0.0, "magnetic_order": "none"}, "notes_on_the_results": {"notes": ["HSE06 with spin–orbit coupling wasn't run, since so plain a metal would have no gap with it either.", "The remaining notes are on the crystal's structure and ground state.", "The crystal's relaxation began in space group P-1 with 10 atoms in the primitive cell, and ended within 0.03 Å of the higher symmetry of space group C2/c."]}, "run_times": {"this_property": ["HSE06 single point with band energies (10 atoms, 54 k-points, bands at 12 k-points): 64 s on 32 vCPUs (Intel Xeon)."]}}